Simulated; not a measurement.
{"formula": "Sc3In2Ga", "space_group": "P4/mmm", "property": "relaxed structure and formation energy", "method": {"name": "r²SCAN", "program": "dft", "known_error": "On alloys and other crystals with few anions or none in our tests, it missed measured formation enthalpies by 0.05 eV per atom and volumes by 1.5% on average. Its competing phases and elements may have used any of our builds. Put on one zero, their energies agreed within 0.13 meV per atom in nine of ten, but about one magnetic run in fifty ended in another state."}, "notes": ["A learned potential took the relaxation's first steps, and DFT finished it. No distortion of lower symmetry was looked for, except any that an order of spins or orbitals brings, so the crystal may be unstable against one.", "The hull is built from a list of measured and predicted phases of these elements, in the same method. Most of those were relaxed by a learned potential and then loosely by DFT, which in a few left the potential's cell as it was.", "In our tests the cohesive energies of 22 transition metals missed by 0.4 eV per atom on average, and a compound carries its elements' errors in proportion.", "The states at the Fermi level are averaged over about 0.1 eV.", "A label such as Sc1 counts that element's sites, in the structure's order.", "The formation energy is relative to hcp Sc (ferromagnetic in r²SCAN, unlike the real metal; the moments lower that metal by about 40 meV per Sc atom), tetragonal In and α-Ga.", "Our list of phases has no other structure of this formula, so none was compared.", "r²SCAN can give a metal moments that are too large, or that the real one lacks, and can choose the wrong order."], "caution": "Some of these results are doubtful; see the notes after them.", "values": {"formation_energy_eV_per_atom": -0.58, "energy_above_hull_meV_per_atom": 19, "cohesive_energy_eV_per_atom": 3.87, "band_gap_eV": 0.0, "states_at_fermi_level_per_eV_per_atom": 0.56, "unenhanced_sommerfeld_coefficient_mJ_per_K2_per_mol_of_atoms": 1.32, "density_g_per_cm3": 5.71, "volume_Å3_per_atom": 21.04, "magnetic_order": "antiferromagnetic", "kind_of_order_is_decided_in_this_method": false, "net_moment_μB_per_formula_unit": 0.0, "dimensions_of_bonding": 3, "is_polar": false, "nearest_neighbours_Å": {"Sc–Ga": 2.93, "Sc–In": 3.13}, "neighbours": {"Sc1": "8 In at 3.13 Å and 4 Sc at 3.16 Å [cuboctahedron]", "Sc2": "4 Ga at 2.93 Å, 4 Sc at 3.16 Å and 4 In at 3.16 Å [cuboctahedron]", "In": "8 Sc (4 at 3.13 and 4 at 3.16 Å) and 4 In at 3.16 Å [cuboctahedron]", "Ga": "8 Sc at 2.93 Å and 4 Ga at 3.16 Å [cuboctahedron]"}, "lowest_mixture_of_other_formulas": [{"formula": "ScIn", "space_group": "P4/mmm", "share_of_atoms": 0.667, "formation_energy_eV_per_atom": -0.556, "structure_is_from": "the Materials Project"}, {"formula": "ScGa", "space_group": "Cmcm", "share_of_atoms": 0.333, "formation_energy_eV_per_atom": -0.683, "structure_is_from": "the Materials Project"}], "energy_above_that_mixture_meV_per_atom": 19}, "structure": {"cell": {"a": 3.157, "c": 12.664}, "sites": [["Sc", "1a", 0, 0, 0], ["Sc", "2g", 0, 0, 0.3504], ["In", "2h", 0.5, 0.5, 0.1738], ["Ga", "1d", 0.5, 0.5, 0.5]], "relaxed_in": "r²SCAN", "before_relaxation": {"source": "a calculated one from the Alexandria database", "space_group": "P4/mmm", "cell": {"a": 3.164, "c": 12.788}, "sites": [["Sc", "1a", 0, 0, 0], ["Sc", "2g", 0, 0, 0.352], ["In", "2h", 0.5, 0.5, 0.1743], ["Ga", "1d", 0.5, 0.5, 0.5]]}}, "notes_on_the_results": {"notes": ["The relaxed crystal is itself among the listed phases, one from Alexandria.", "The magnetic order is undecided, since the lowest states are too close to rank with confidence."]}, "run_times": {"relaxation_and_ground_state": ["The learned potential PET-MAD, first guess at the structure, which DFT may not use (6 atoms): 10 s on 4 vCPUs (Intel Xeon).", "r²SCAN single point, 16 runs: from 7 s (6 atoms, 324 k-points, light settings) to 30 s (6 atoms, 676 k-points, spin-polarised) on 4 vCPUs (AMD EPYC), summing to 4.0 min.", "r²SCAN single point, 7 runs (spin-polarised): from 9 s (12 atoms, 200 k-points, light settings) to 29 s (24 atoms, 128 k-points, light settings) on 16 vCPUs (AMD EPYC), summing to 97 s.", "r²SCAN relaxation, 6 runs (spin-polarised): from 16 s (6 atoms, 288 k-points, 7 steps) to 22 s (12 atoms, 360 k-points, 4 steps) on 16 vCPUs (AMD EPYC), summing to 1.9 min.", "r²SCAN single point with band energies (12 atoms, 338 k-points, bands at 120 k-points, spin-polarised): 25 s on 16 vCPUs (AMD EPYC).", "Together these used 79 vCPU-minutes."]}}